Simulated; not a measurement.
{"formula": "GaS", "space_group": "P6_3/mmc", "property": "point defect", "of": {"defect": "Ga vacancy"}, "method": {"name": "HSE06 supercell at one k-point, with the atoms held where r²SCAN+rVV10 left them after a search in PBEsol, and corrected for its size", "program": "VASP 6.6.1, with our DFT code for the band gap and the permittivities, and pydefect 0.10.1 for the correction", "known_error": "This sort of defect wasn't checked systematically, but donors' levels deeper than 0.1 eV were 0.3 eV from measured ones on average, and anion vacancies' 0.5 eV."}, "notes": ["Charges from +3 to −3 were calculated, in a supercell of 56 atoms whose images lie 9.5 Å apart. There, at one mean-value k-point, away from Γ, VASP relaxed 21 defect structures with PBEsol, and then, with r²SCAN+rVV10, the best at each charge that the defect held. A relaxation stops, often at its first step in the second functional, once it is predicted to gain under 4 meV more in the first or 8 meV in the second, and that gain is counted. One that runs out of steps may have up to 50 meV left. The size correction (after Kumagai and Oba) uses a static permittivity of 5.4 to 9.5 by axis.", "Only the nearest neighbours are listed, so longer bonds may be left out.", "The remaining notes are on the crystal's structure and ground state.", "The gap in r²SCAN+rVV10 is typically 20 to 30% too narrow, by our tests."], "caution": "Some of these results are doubtful; see the notes after them.", "structure": {"cell": {"a": 3.581, "c": 15.507}, "sites": [["Ga", "4e", 0, 0, 0.1714], ["S", "4f", "1/3", "2/3", 0.1024]], "relaxed_in": "r²SCAN+rVV10", "starting_structure": "a calculated one from the Materials Project"}, "values": {"host_band_gap_eV": 2.4, "stable_charges": [0, -1, -3], "further_charges_may_be_stable": true, "transition_levels": [{"charges": "0/-1", "above_valence_band_eV": null, "below_conduction_band_eV": null}, {"charges": "-1/-3", "above_valence_band_eV": 2.31, "below_conduction_band_eV": 0.09}]}, "ground_state": {"method": "r²SCAN+rVV10", "program": "our DFT code", "energy_above_hull_meV_per_atom": 0, "magnetic_order": "none"}, "notes_on_the_results": {"notes": ["VASP then ran HSE06 on five of the defect's structures and on the perfect cell, with the atoms held. Those are the states that were stable in r²SCAN or might become so, and the hybrid hasn't tested any other charge. The valence-band top is the perfect cell's highest level, moved by r²SCAN's step from its k-point to the true top, and the gap of 2.4 eV is HSE06's by our DFT code.", "A carrier is widely spread in the hybrid. In so small a cell its exchange with itself and the size correction then make its level too deep, so that isn't settled. In our tests such acceptors came out 0.15 to 0.35 eV deeper than measured.", "As the Fermi level rises through the gap, the defect's charge goes from 0 to −1, then −3. (0/−1) isn't settled, and came out 0.24 eV above the valence-band top and 2.16 eV below the conduction-band bottom. (−1/−3) lies 2.31 eV above the valence-band top and 0.09 eV below the conduction-band bottom. It takes more than one electron at once, but there the charge −2 lies 0.07 eV higher, so near that a negative U isn't shown. No positive state was found to be stable in the gap (though the crossing (+1/0) lies only 0.13 eV inside the valence band).", "Counting from the valence-band top, the study from r²SCAN+rVV10's energies, in the same gap, has (0/−1) shallow, about 0.11 eV from the valence-band top by a hydrogen-like model; (−1/−3) at 2.16 eV. Not all of that study's levels are settled.", "At a charge of 0, with one unpaired electron, one Ga atom nearby moves 1.2 Å, to lie between two empty sites, and then has 6 S at 2.57 to 2.65 Å. At a charge of −1, one Ga atom nearby moves 1.2 Å, to lie between two empty sites, and then has 6 S at 2.57 to 2.66 Å. At a charge of −3, its 3 nearest S (at first 2.33 Å away) move by under 0.05 Å on average, and its nearest Ga (at first 2.44 Å away) moves about 0.6 Å inwards.", "At a charge of 0 a carrier has a wide orbital, which in so small a cell gains up to 0.11 eV too much by exchange with itself, so it may be bound that much less.", "That near the conduction-band bottom, and at so high a charge, (−1/−3) may not lie in the gap at all, given the error of the correction for the cell's size.", "The study in r²SCAN has these doubts, which the hybrid hasn't tested. Two or more of the vacancy's holes can bond the anions around it in many ways, and the search began from few of those. In our tests on cations' vacancies a wider one lowered some states by over 1 eV, and changed the stable charges of 25 of 38, mostly by adding a positive one low in the gap. So at the charges that hold that many holes the energy may be too high, and a stable charge or a level may be missing or wrong."]}, "run_times": {"this_property": ["Our DFT code, r²SCAN single point, 2 runs (8 atoms): 4 s (98 k-points) and 6 s (363 k-points) on 4 vCPUs (Intel Xeon 6975P-C).", "Our DFT code, r²SCAN single point with band energies, 5 runs (8 atoms): from 4 s (98 k-points, bands at 17 k-points) to 8 s (98 k-points, bands at 15 k-points) on 4 vCPUs, summing to 27 s.", "Our DFT code, HSE06 single point with band energies, 2 runs (8 atoms, 98 k-points): 15 s (bands at 1 k-point) and 34 s (bands at 2 k-points) on 16 vCPUs.", "Our DFT code, r²SCAN DFPT Γ-point phonons, permittivity and Born charges with their ground state (8 atoms, 128 k-points, 128-point k-mesh for the density and further k-points of its own for the field's response): 15 s on 16 vCPUs (AMD EPYC).", "pydefect, finite-size charge corrections, 26 runs: 2 to 3 s each on 4 vCPUs, summing to 60 s.", "Its runs, timed or not, include those on the perfect crystal, and the semilocal search for the defect's structures."]}}